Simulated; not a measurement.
{"formula": "Na4Tb3YSe8", "space_group": "R-3m", "property": "refractive index and optical absorption", "method": {"name": "r²SCAN+rVV10 by independent particles, moved to HSE06's gap, without excitons, local fields, phonons or spin–orbit coupling", "program": "our DFT code", "known_error": "We have no test with 4f electrons held in the core, and in our tests on 54 other crystals with direct gaps over 1.2 eV, it missed the refractive index measured below the gap by 3% on average."}, "notes": ["The 4f electrons of Tb are held in the core, so every transition from or to them is missing, and the real crystal can absorb light below these onsets.", "The onsets share the error of HSE06's gap. In our tests on six semiconductors with 4f electrons in the core, HSE06's gap was narrower than the measured one, mostly an edge of absorption, by 0.35 eV on average and by up to 0.6.", "The remaining notes are on the crystal's structure and ground state.", "Tb is calculated as trivalent, with its 4f electrons held in the core, so their moment and levels are left out. Its PAW file is pslibrary's, regenerated with an added f projector that was set by agreement with VASP.", "The gap in r²SCAN+rVV10 is usually too narrow, but the 4f levels that are left out, above all Pr's and Tb's, can really lie inside a wide gap, and make the real one narrower still."], "structure": {"cell": {"a": 8.238, "c": 20.604}, "sites": [["Na", "3a", 0, 0, 0], ["Na", "9e", 0.5, 0, 0], ["Tb", "9d", 0.5, 0, 0.5], ["Y", "3b", 0, 0, 0.5], ["Se", "6c", 0, 0, 0.2446], ["Se", "18h", 0.1664, 0.8336, 0.5779]], "relaxed_in": "r²SCAN+rVV10", "starting_structure": "a calculated one from the Alexandria database"}, "values": {"refractive_index_at_long_wavelengths": 2.37, "electronic_permittivity": 5.63, "refractive_index_at_589_nm": 2.53, "refractive_index_at_589_nm_by_polarisation": {"across c": 2.59, "along c": 2.41}, "birefringence_at_long_wavelengths": 0.131, "birefringence_at_589_nm": 0.179, "abbe_number": null, "onset_of_direct_absorption_at_1_per_μm_eV": 3.52, "onset_above_band_gap_eV": 0.91, "onset_of_direct_absorption_at_10_per_μm_eV": 3.59, "direct_absorption_at_589_nm_per_μm": 0, "efficiency_of_an_ideal_solar_cell_0.5_μm_thick_by_direct_absorption_percent": 1.0}, "ground_state": {"method": "r²SCAN+rVV10", "program": "our DFT code", "energy_above_hull_meV_per_atom": 0, "magnetic_order_without_4f_moments": "none"}, "notes_on_the_results": {"notes": ["Every transition is moved up by 0.45 eV, which makes the least direct gap 2.61 eV, as in HSE06. That is also its band gap. The calculated cell is nearly 4 copies of a smaller one, whose bands it folds together, so the least direct gap here may be an indirect gap of that smaller cell.", "The transition across r²SCAN+rVV10's least direct gap, at Γ in this cell's folded zone, is forbidden or nearly so: its Kane energy 2|p|²/m is under 0.01 eV. The first transition at that point whose mean Kane energy is 1 eV or more lies 0.93 eV higher.", "Direct absorption that is under 1 per μm, but can still matter in a thick piece, begins at the least direct gap of 2.61 eV.", "The polarisations' onsets lie close together: their spread, from where one reaches 1 per μm to where all do, is 0.05 eV.", "Up to 10 eV, the mean ε₂, smoothed by 0.1 eV, has peaks of 12 at 4.0 eV and 9.8 at 6.5 eV.", "The mean index rises by 0.1424 from 656 to 486 nm, for an Abbe number of 10.8, which doesn't count, since the crystal absorbs at or near those wavelengths.", "Sunlight (AM1.5G) offers 4.9 mA/cm² above the band gap of 2.61 eV, of which a film 500 nm thick on a mirror, with no reflection at its front, absorbs 0.5. With only the radiative loss of a perfect absorber with that gap, a film's efficiency would be 1.0%."]}, "run_times": {"this_property": ["Our DFT code, HSE06 single point with band energies (16 atoms, 3×3×3 k-mesh, bands at 2 k-points): 2.5 min on 16 vCPUs (Intel Xeon).", "Our DFT code, r²SCAN+rVV10 single point with independent-particle optics (16 atoms, 50 k-points, 198 bands, k·p interpolation between the k-points): 3.3 min on 4 vCPUs (Intel Xeon).", "Our DFT code, r²SCAN+rVV10 single point with independent-particle optics (16 atoms, 50 k-points, 1 k-point for the optics, 49 empty bands): 62 s on 4 vCPUs (Intel Xeon).", "Together these used 57 vCPU-minutes."]}}